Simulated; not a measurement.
{"formula": "Rb4H2ClF", "space_group": "P2/m", "property": "effective masses", "method": {"name": "r²SCAN+rVV10 without spin–orbit coupling or phonons, as the bare bands' conductivity masses, averaged over each edge's carriers at 300 K", "program": "The DFT code and BoltzTraP2 26.3.1", "known_error": "We have no test on bands as narrow as its holes', whose masses depend strongly on the functional, and whose real carriers often hop as small polarons, while in our tests the electrons' masses of 12 semiconductors were 8% off HSE06's."}, "notes": ["A carrier's mass is the harmonic mean over directions.", "The distance to the next band is the least at one k-point, among the states within 0.1 eV of the edge.", "Values are capped at 50 mₑ. A heavier mass is only rough, and the interpolation's noise can make it far too light.", "Coordinates of k are in the reciprocal axes of the conventional cell.", "The remaining notes are on the crystal's structure and ground state.", "The gap in r²SCAN+rVV10 is typically 20 to 30% too narrow, by our tests."], "values": {"electron_mass_mₑ": 0.53, "electron_masses_by_direction_mₑ": {"at 17° from the normal to the bc plane": 0.5, "along b": 0.54, "at 17° from c": 0.55}, "electron_density_of_states_mass_mₑ": 0.52, "effective_density_of_conduction_states_at_300_K_per_cm3": 9.4e+18, "conduction_bottom_at": "zone-boundary point k = (0.5, 0, 0)", "distance_to_the_next_conduction_band_eV": 0.54, "hole_mass_mₑ": 9.5, "hole_masses_by_direction_mₑ": {"along b": 3.5, "at 17° from a": 45, "at 17° from the normal to the ab plane": "over 50"}, "hole_density_of_states_mass_mₑ": 9.7, "effective_density_of_valence_states_at_300_K_per_cm3": 7.6e+20, "valence_top_at": "zone-boundary point k = (0, 0.5, 0.5)", "distance_to_the_next_valence_band_eV": 0.43}, "structure": {"cell": {"a": 7.38, "b": 4.26, "c": 7.423, "beta": 109.54}, "sites": [["Rb", "2m", 0.2391, 0, 0.7197], ["Rb", "2n", 0.2524, 0.5, 0.2713], ["H", "1a", 0, 0, 0], ["H", "1f", 0, 0.5, 0.5], ["Cl", "1e", 0.5, 0.5, 0], ["F", "1g", 0.5, 0, 0.5]], "relaxed_in": "r²SCAN+rVV10", "starting_structure": "a calculated one from the Alexandria database"}, "ground_state": {"method": "r²SCAN+rVV10", "program": "dft", "energy_above_hull_meV_per_atom": 36, "magnetic_order": "none"}, "notes_on_the_results": {"notes": ["Holes, whose edge lies at the zone-boundary point k = (0, 0.5, 0.5): 3.48 mₑ along b, 45.3 at 17° from a and 160 at 17° from the normal to the ab plane, with a harmonic mean of 9.50. Their density-of-states mass, with all bands and valleys, is 9.71 mₑ. At the edge's own wavevector, the next band lies 0.46 eV lower. Among the states within 0.1 eV of the edge, that vertical distance falls to about 0.43 eV."]}, "run_times": {"this_property": ["r²SCAN+rVV10 single point with band energies (8 atoms, 48 k-points, bands at 72 k-points): 19 s on 4 vCPUs (Intel Xeon).", "r²SCAN+rVV10 single point with band energies, 4 runs (8 atoms, 48 k-points): from 5 s to 11 s (both of those: bands at 320 k-points) on 16 vCPUs, summing to 28 s.", "BoltzTraP2, band interpolation and Boltzmann transport (8 atoms, 3 bands, 462 irreducible k-points): 6 s on 4 vCPUs (AMD EPYC).", "Together these used 9.1 vCPU-minutes."]}}